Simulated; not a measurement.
{"formula": "La3BCCl3", "space_group": "P-1", "property": "magnetic ground state among collinear orders", "method": {"name": "r²SCAN", "program": "dft", "known_error": "On oxides and halides that come out as metals without a U in our tests, it told rightly whether a magnet has a net moment or is an antiferromagnet in 25 of 44, and gave moments to 32 of 38 that have no magnetic order. Its competing phases and elements may have used any of our builds. Put on one zero, their energies agreed within 0.13 meV per atom in nine of ten, but about one magnetic run in fifty ended in another state."}, "notes": ["The moments are spins alone, and a site's is that within a sphere whose radius is about 0.4 of its atom's shortest bond.", "A label such as La2 counts that element's sites, in the structure's order.", "Without a U, r²SCAN can turn an insulating oxide or halide with moments into a metal."], "caution": "Some of these results are doubtful; see the notes after them.", "structure": {"cell": {"a": 3.891, "b": 8.243, "c": 11.339, "alpha": 100.61, "beta": 91.63, "gamma": 90.67}, "sites": [["La", "2i", 0.2131, 0.298, 0.1133], ["La", "2i", 0.2208, 0.898, 0.1862], ["La", "2i", 0.2561, 0.7863, 0.6005], ["B", "2i", 0.3363, 0.9534, 0.9543], ["C", "2i", 0.2861, 0.8889, 0.8174], ["Cl", "2i", 0.244, 0.4691, 0.3663], ["Cl", "2i", 0.261, 0.1473, 0.5973], ["Cl", "2i", 0.2675, 0.4047, 0.8746]], "relaxed_in": "r²SCAN", "starting_structure": "a measured one from the Crystallography Open Database"}, "values": {"magnetic_order": "antiferromagnetic", "kind_of_order_is_decided_in_this_method": true, "net_moment_μB_per_formula_unit": 0.0, "site_moments_μB": {"La2": [0.04, -0.04], "La1": [0.01, -0.01]}, "list_of_orders": [{"order": "the ground state's order (spins opposed in all of the La2–La2 pairs at 3.79 Å)", "energy_meV_per_magnetic_atom": -23}, {"order": "an opposed order", "energy_meV_per_magnetic_atom": -21}, {"order": "spins opposed in all of the La3–La3 pairs at 4.96 Å and none at 5.24 Å", "energy_meV_per_magnetic_atom": -4.5}, {"order": "parallel spins", "energy_meV_per_magnetic_atom": 0}, {"order": "spins opposed in none of the La2–La2 pairs at 3.79 Å, all of the La2–La3 pairs at 4.96 Å, all of the La3–La3 pairs at 4.96 Å, all at 5.24 Å and all of the La2–La3 pairs at 6.24 Å", "energy_meV_per_magnetic_atom": 12.4}]}, "ground_state": {"method": "r²SCAN", "program": "dft", "energy_above_hull_meV_per_atom": 0}, "notes_on_the_results": {"notes": ["By their coarse meshes of k-points, the list's energies can be several meV off.", "The crystal's relaxation began in space group P2_1/m with 16 atoms in the primitive cell, and didn't keep that symmetry.", "Spins are opposed in all of the La2–La2 pairs at 3.89 Å and in all at 5.09 Å. Each spin is spread over several atoms or lies between them. The spin density's absolute value adds up to 0.64 μB per formula unit, and the moments within atomic spheres, without their signs, to 0.06. The state that counts as parallel spins has a net moment of 0.81 μB per formula unit. DFT often gives a metal weak moments that the real one lacks, so this one's may not be real.", "This is the lowest state found from 18 collinear starts. The list's distances and energies, per magnetic atom, are from rougher runs with fewer k-points, on the structure relaxed from parallel spins. With the two compared states relaxed and with the full k-points, this state lies 130 meV per magnetic atom below parallel spins. Most of the moment lies outside the spheres of the atoms that count as magnetic, so these energies aren't couplings between those atoms' spins. The list leaves out the starts that lost their opposed spins, or that were compared only on other k-points, and some higher states. The atoms that count as magnetic here are 1/3 of the La.", "This order ends lower than in the list, after a relaxation that strains the crystal by up to 3.4% and shifts atoms by up to 0.34 Å."]}}